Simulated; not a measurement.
{"formula": "Sc2CI2", "space_group": "P-3m1", "property": "band gap", "method": {"name": "HSE06, without phonons or spin–orbit coupling, but for the values that name the coupling", "program": "dft", "known_error": "In our tests on 27 semiconductors to which it gave under 1 eV, HSE06 missed the measured gap by 0.2 eV on average."}, "notes": ["The change that spin–orbit coupling makes to the gap is from HSE06 made self-consistent with it.", "The gap with the coupling is the one to compare with measurement.", "In our tests on 16 gaps under 4 eV, HSE06 with the coupling was 0.2 eV narrower than measured on average, and it can be 1 eV narrower in an ionic crystal."], "structure": {"cell": {"a": 3.65, "c": 10.024}, "sites": [["Sc", "2d", "1/3", "2/3", 0.1177], ["C", "1a", 0, 0, 0], ["I", "2d", "1/3", "2/3", 0.6792]], "relaxed_in": "r²SCAN+rVV10", "starting_structure": "a calculated one from the Alexandria database"}, "values": {"band_gap_eV": 0.74, "gap_type": "indirect", "valence_top_at": "Γ", "conduction_bottom_at": "M", "least_direct_gap_eV": 1.97, "least_direct_gap_at": "M", "band_gap_with_spin_orbit_eV": 0.39, "least_direct_gap_with_spin_orbit_eV": 1.95}, "ground_state": {"method": "r²SCAN+rVV10", "program": "dft", "energy_above_hull_meV_per_atom": 24, "band_gap_eV": 0.29, "band_gap_with_spin_orbit_eV": 0.0, "magnetic_order": "none"}, "notes_on_the_results": {"notes": ["The remaining notes are on the crystal's structure and ground state.", "Spin–orbit coupling takes the ground state's density of states at the Fermi level from 0.00 to 0.05 per eV per atom."]}, "run_times": {"this_property": ["HSE06 single point with band energies (5 atoms, 144 k-points, bands at 3 k-points): 31 s on 16 vCPUs (Intel Xeon).", "HSE06 single point (5 atoms, 36 k-points): 6 s on 16 vCPUs (Intel Xeon).", "HSE06+SOC single point (5 atoms, 36 k-points): 24 s on 16 vCPUs (Intel Xeon).", "Together these used 16 vCPU-minutes."]}}